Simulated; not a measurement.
{"formula": "Ba2Au4In3Sn", "space_group": "P-4m2", "property": "Mössbauer parameters", "of": {"nucleus": "197Au"}, "method": {"name": "r²SCAN", "program": "dft", "known_error": "Those of linear gold(I) were 11 to 38% too small, and those of square-planar gold(III) up to 1.9 mm/s off, most of all where the measured one is near zero."}, "notes": ["Spin–orbit coupling is left out, which can move the gradients at and beside Au, In and Sn. In our tests it moved some heavy elements' by next to nothing, and Bi's in Bi₂Se₃ by over half.", "The line was fitted to shifts from −1.47 to +2.45 mm/s, so one outside that range may be further off."], "caution": "Some of these results are doubtful; see the notes after them.", "structure": {"cell": {"a": 4.907, "c": 10.967}, "sites": [["Ba", "2g", 0, 0.5, 0.245], ["Au", "1a", 0, 0, 0], ["Au", "1b", 0.5, 0.5, 0], ["Au", "2g", 0, 0.5, 0.6294], ["In", "1c", 0.5, 0.5, 0.5], ["In", "2g", 0, 0.5, 0.8815], ["Sn", "1d", 0, 0, 0.5]], "relaxed_in": "r²SCAN", "starting_structure": "a calculated one from the Alexandria database"}, "values": {"sites": {"Au1": {"isomer_shift_mm_per_s": null, "quadrupole_splitting_mm_per_s": 1.15, "Vzz_1e21_V_per_m2": 10.8, "asymmetry": 0, "Vzz_axis": "along c"}, "Au2": {"isomer_shift_mm_per_s": null, "quadrupole_splitting_mm_per_s": 1.12, "Vzz_1e21_V_per_m2": 10.5, "asymmetry": 0, "Vzz_axis": "along c"}, "Au3": {"isomer_shift_mm_per_s": null, "quadrupole_splitting_mm_per_s": 0.51, "Vzz_1e21_V_per_m2": 4.51, "asymmetry": 0.67, "Vzz_axis": "at right angles to c"}}}, "ground_state": {"method": "r²SCAN", "program": "dft", "energy_above_hull_meV_per_atom": 14, "magnetic_order": "none"}, "notes_on_the_results": {"notes": ["The parameters are for atoms at rest. Velocities are for the γ ray of 77.3 keV. The splitting has the sign of eQVzz, for the ground level's tabulated quadrupole moment Q of +547 mb (Stone, IAEA, INDC(NDS)-0833, 2021). A site's number counts its element's sites in the structure's order.", "At Au1 the isomer shift comes out as +4.26 mm/s.", "At Au1, a coarser mesh of k-points changes the quadrupole splitting by 0.06 mm/s.", "At Au2 the isomer shift comes out as +4.23 mm/s.", "At Au3 the isomer shift comes out as +3.72 mm/s.", "At Au3, a coarser mesh of k-points changes the quadrupole splitting by 0.05 mm/s.", "By Löwdin's projections in the DFT code, Au1's d orbitals hold 9.67 electrons, and dxy + dx²−y² − (dxz + dyz)/2 − dz² is −0.01, with z along the axis of Vzz; Au2's d orbitals hold 9.67 electrons, and dxy + dx²−y² − (dxz + dyz)/2 − dz² is −0.01, with z along the axis of Vzz; Au3's d orbitals hold 9.63 electrons, and dxy + dx²−y² − (dxz + dyz)/2 − dz² is +0.01, with z along the axis of Vzz. These counts move charge from anions to cations, so they compare only between sites with like neighbours, and to about 0.03 electron. A positive imbalance makes Vzz more positive, but uneven p orbitals, which aren't counted, often outweigh it.", "The isomer shift is against a source in Pt, from the density at the nucleus by a straight line that is fitted to the measured shifts of 12 sites. It misses those by nearly a fifth of their range, so the shift isn't given as a value."]}, "run_times": {"this_property": ["r²SCAN single point with electric field gradients (10 atoms, 1,440 k-points): 2.3 min on 4 vCPUs (Intel Xeon).", "r²SCAN single point with electric field gradients on a coarser k-mesh as a check (10 atoms, 648 k-points): 57 s on 4 vCPUs (Intel Xeon).", "r²SCAN single point (10 atoms, 384 k-points): 53 s on 4 vCPUs (AMD EPYC).", "Together these used 17 vCPU-minutes."]}}